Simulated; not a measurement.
{"material": "amorphous Si₉₃Y₇ oxynitride with 23% N", "family": "silicate, aluminate and oxynitride glasses", "design": {"Al": 0, "Mg": 0, "Sr": 0, "La": 0, "Y": 7, "Sc": 0, "Ta": 0, "Ti": 0, "nitrogen": 23}, "nominal_atomic_percent": {"Si": 33.67, "Y": 2.53, "O": 49.12, "N": 14.67}, "method": "A learned potential (a NEP fitted to r²SCAN) cooled 16 melts of about 400 atoms from 4213 K at 7 K/ps in LAMMPS. Anions were kept from pairing in the melts, and any percentage of N in the name is of the anions. The densities and neighbours are the potential's, at 300 K, over the 16 that stayed amorphous. The mean coordination counts the anions around a cation, which lie within 2.1 Å of Si and 3 Å of Y, or 0.1 Å more for nitrogen. The neighbours are counted in the same way. The rest are means over small cells, which the potential quenched faster. r²SCAN in the DFT code relaxed the atoms without spin, in a cell whose volume the potential had set, and HSE06 was run on the result. A gap lies between a cell's highest filled and lowest empty levels at Γ, so tail and defect states count. The formation energy is from the elements' crystals and O₂ and N₂ molecules, with no correction. The quench is many orders of magnitude faster than any real melt's, and the glass has no hydrogen or pores, so a deposited film may be denser or lighter. This composition may crystallise, unmix or lose nitrogen when it is really melted.", "check_against_measurements": {"summary": "This method's density was compared with 56 measurements on bulk silicate, aluminate and oxynitride glasses, of which 23 were new after the potential's last refit. It was 4% low on average and 11% low at worst, in the only glass with Ta, and a change between two glasses was off by 3.7% (root mean square). Only one glass had Ti, and every one with nitrogen also had Mg, Sr, Sc, Y or La. The number density is the same quantity over the known mean mass, so it has the same errors. No deposited film was compared, and nor was any gap, formation energy or coordination number.", "properties": {"density": {"bar": "met", "least_change_taken_as_resolved": "8%"}, "number density": {"bar": "met", "least_change_taken_as_resolved": "8%"}}}, "density_g_per_cm3": {"mean": 2.641, "standard_error": 0.012}, "atoms_per_nm3": {"mean": 73.552, "standard_error": 0.32}, "mean_coordination": {"mean": 4.139, "standard_error": 0.006}, "formation_energy_ev_per_atom": {"mean": -2.434, "standard_error": 0.005}, "r2scan_gap_ev": {"mean": 3.716, "standard_error": 0.132}, "hse06_gap_ev": {"mean": 4.676, "standard_error": 0.127}, "each_glass_density_g_per_cm3": [2.659, 2.656, 2.695, 2.671, 2.557, 2.722, 2.619, 2.645, 2.682, 2.597, 2.621, 2.632, 2.678, 2.577, 2.574, 2.669], "neighbours": {"Si": {"O": {"number": 2.788, "distance_angstrom": 1.635}, "N": {"number": 1.213, "distance_angstrom": 1.733}}, "Y": {"O": {"number": 4.494, "distance_angstrom": 2.388}, "N": {"number": 1.481, "distance_angstrom": 2.45}}}, "small_cells": {"asked": 6, "relaxed": 6, "with_hse06": 6, "whose_relaxation_ended_early": 0, "with_crystalline_order": 0}, "run_times": ["a learned potential's quench at 7 K/ps in LAMMPS, 4 melts to a run, 4 runs (398 to 401 atoms): 3,769 to 5,659 s each on 4 vCPUs (AMD EPYC).", "a learned potential's quench of 6 small cells in LAMMPS (80 atoms): 192 s on 4 vCPUs (AMD EPYC).", "r²SCAN relaxation, 6 runs (80 to 83 atoms): 18 to 66 s each on 16 vCPUs (AMD EPYC, Intel Xeon).", "r²SCAN single point, 6 runs (80 to 83 atoms): 9 to 16 s each on 16 vCPUs (Intel Xeon).", "HSE06 single point, 6 runs (80 to 83 atoms): 23 to 30 s each on 16 vCPUs (Intel Xeon)."]}